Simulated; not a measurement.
{"formula": "CrMo2Te2Se4", "space_group": "Pc", "property": "magnetic moments under pressure", "method": {"name": "r²SCAN+rVV10, from cells of slightly less and more volume with the shape and atoms relaxed, at 0 K", "program": "dft", "known_error": "In our tests of r²SCAN on three strongly magnetic metals, the net moment's fall with pressure was within 12% of the measured one in two of them, but three times too small in YFe₂, and in 29 crystals whose d ln m/d ln V was 1 or more, another meta-GGA found no magnetic order in half, and typically differed by a factor of two in the rest."}, "notes": ["Its molecules, chains or layers are only weakly bound to one another, so the modulus, and any slope per GPa, is rough.", "The values leave out spin–orbit coupling.", "The remaining notes are on the crystal's structure and ground state.", "r²SCAN+rVV10 can give a metal moments that are too large, or that the real one lacks, and can choose the wrong order."], "caution": "The crystal's structure or ground state is in some doubt; see the notes after the results.", "structure": {"cell": {"a": 20.439, "b": 3.38, "c": 5.821, "beta": 95.53}, "sites": [["Cr", "2a", 0, 0.2429, 0], ["Mo", "2a", 0.3399, 0.2501, 0.4462], ["Mo", "2a", 0.6587, 0.25, 0.2197], ["Te", "2a", 0.0908, 0.2503, 0.3654], ["Te", "2a", 0.9093, 0.2501, 0.3039], ["Se", "2a", 0.2594, 0.25, 0.0853], ["Se", "2a", 0.4203, 0.25, 0.1397], ["Se", "2a", 0.5783, 0.25, 0.5262], ["Se", "2a", 0.7391, 0.2499, 0.5806]], "relaxed_in": "r²SCAN+rVV10", "starting_structure": "a calculated one from the Alexandria database"}, "values": {"log_moment_slope_with_log_volume": 0.34, "hydrostatic_bulk_modulus_GPa": 35.2}, "ground_state": {"method": "r²SCAN+rVV10", "program": "dft", "energy_above_hull_meV_per_atom": 78, "magnetic_order": "antiferromagnetic"}, "notes_on_the_results": {"notes": ["With 2% less and more volume (steps of 0.02 in ln V), and the shape and atoms relaxed, in the same magnetic order, the pressure changes by +0.79 and −0.62 GPa, which is a bulk modulus of 35.2 GPa. Each 1% of volume changes a by 0.71%, b by 0.14% and c by 0.14%, and the angles too.", "The integral of the spin density's size, which is 0.40 μB per atom, changes by −0.78% when squeezed and by +0.59% when stretched, so d ln m/d ln V is 0.34.", "The remaining notes are on the crystal's structure and ground state.", "The crystal's structure is within 0.1 Å of space group R3m.", "The crystal's relaxation began in space group P3m1 with 9 atoms in the primitive cell, and didn't keep that symmetry.", "The ground state's bands, in r²SCAN+rVV10, touch or overlap only slightly, and that functional can close a real gap."]}, "run_times": {"this_property": ["r²SCAN+rVV10 relaxation in a fixed cell, 9 runs (36 atoms, 112 k-points, spin-polarised): from 4.2 min (3 steps) to 8.8 min (5 steps) on 16 vCPUs (AMD EPYC), summing to 53 min."]}}